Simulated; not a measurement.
{"formula": "Mg2SnGeN4", "space_group": "Pmn2_1", "property": "surface energy and band edges", "of": {"face": "(0 0 1)", "terminations": ["N, with 3 N at 0.20 Å beneath it as cut", "Mg2SnGe, with 3 N at 0.58 Å beneath it as cut"]}, "method": {"name": "r²SCAN on a slab", "program": "dft"}, "notes": ["The cut breaks 5.2 Mg–N (2.10 Å), 2.6 Ge–N (1.86 Å) and 2.6 Sn–N (2.08 Å) bonds per nm², for the two new faces together.", "The slab's two sides differ, so its energy and stress are their means, and any pair of numbers is in the order of the terminations.", "The slab is bare and stoichiometric. A learned potential (PET-OMat) chose its cut.", "The values leave out spin–orbit coupling.", "The remaining notes are on the crystal's structure and ground state.", "The gap in r²SCAN is typically 20 to 30% too narrow, by our tests."], "caution": "Some of these results are doubtful; see the notes after them.", "structure": {"cell": {"a": 6.532, "b": 5.856, "c": 5.329}, "sites": [["Mg", "4b", 0.249, 0.1658, 0], ["Sn", "2a", 0, 0.3462, 0.4962], ["Ge", "2a", 0, 0.6665, 0.9935], ["N", "2a", 0, 0.364, 0.1066], ["N", "2a", 0, 0.6693, 0.6445], ["N", "4b", 0.2337, 0.824, 0.1063]], "relaxed_in": "r²SCAN", "starting_structure": "a calculated one from the Alexandria database", "slab": {"atoms": 48, "thickness_A": 16.0, "surface_cell": {"a": 5.86, "b": 6.53, "gamma": 90.0}}}, "values": {"mean_surface_energy_J_per_m2": null, "ionisation_energy_eV": null, "electron_affinity_eV": null}, "ground_state": {"method": "r²SCAN", "program": "dft", "energy_above_hull_meV_per_atom": 19, "magnetic_order": "none"}, "notes_on_the_results": {"notes": ["As cut, the slab has an electric field inside, from a polar cut or from charge that passes between its sides, and it wasn't relaxed. Another termination of this face needn't have one. Such a field tilts a slab's levels, and makes its energy depend on its thickness. So its figures are unreliable, and none is given as a value."], "on_the_method": {"known_error": "None applies, since it gives no value."}}, "run_times": {"this_property": ["The learned potential PET-OMat, first guess at the structure, which DFT may not use (16 atoms): 11 s on 4 vCPUs (AMD EPYC).", "The learned potential PET-OMat, screening and relaxations of candidate slabs, 4 runs (at most 128 atoms): from 88 s (1 face) to 5.1 min (13 faces) on 16 vCPUs, summing to 11 min.", "r²SCAN relaxation in a fixed cell, 2 runs (cell with vacuum): 66 s (32 atoms, 12 k-points, 4 steps) and 90 s (48 atoms, 8 k-points, 5 steps) on 4 vCPUs (Intel Xeon).", "r²SCAN single point, 4 runs: from 12 s (16 atoms, 80 k-points) to 43 s (48 atoms, 12 k-points, cell with vacuum) on 4 vCPUs, summing to 1.7 min.", "r²SCAN relaxation in a fixed cell, 4 runs (cell with vacuum): from 22 s (48 atoms, 12 k-points, 4 steps) to 2.2 min (80 atoms, 8 k-points, 4 steps) on 16 vCPUs (Intel Xeon), summing to 4.3 min.", "r²SCAN single point, 11 runs: from 20 s (48 atoms, 16 k-points, cell with vacuum) to 3.0 min (48 atoms, 110 k-points, cell with vacuum) on 16 vCPUs (Intel Xeon), summing to 13 min.", "r²SCAN single point, 5 runs: from 17 s (16 atoms, 4×4×4 k-mesh) to 41 s (48 atoms, 6 k-points, cell with vacuum) on 4 vCPUs (Intel Xeon), summing to 2.2 min.", "r²SCAN single point with band energies, 3 runs (bands at 22 k-points, cell with vacuum): from 79 s (48 atoms, 16 k-points) to 4.3 min (80 atoms, 24 k-points) on 16 vCPUs (Intel Xeon), summing to 7.9 min.", "r²SCAN single point with band energies, 2 runs (16 atoms, bands at 1 k-point): 11 s (36 k-points) and 13 s (54 k-points) on 4 vCPUs (Intel Xeon).", "HSE06 single point with band energies (16 atoms, 54 k-points, bands at 2 k-points): 23 s on 16 vCPUs (Intel Xeon).", "HSE06 single point, 3 runs (cell with vacuum): from 63 s (32 atoms, 6 k-points) to 3.3 min (48 atoms, 8 k-points) on 16 vCPUs (Intel Xeon), summing to 6.1 min.", "Together these used 12 vCPU-hours.", "These runs were for 5 cuts of its faces together."]}}